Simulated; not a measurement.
{"formula": "Na3Sc2RuO6", "space_group": "C2/m", "property": "band gap", "method": {"name": "HSE06, without phonons or spin–orbit coupling", "program": "dft", "known_error": "In our one test on a magnet of a 4d or 5d metal HSE06's gap was about 2 eV wider than the measured one, and in 44 magnetic insulators of 3d metals it missed by 0.7 eV on average."}, "notes": ["The least direct gap is taken within one spin.", "HSE06's band edges were sought on its k-mesh, at points where the ground state's bands lie at or near their edges, and where its own levels pointed to a narrower gap. So a place that symmetry doesn't fix is usually taken from those bands, and is only rough.", "An atomic sphere holds only a third to three quarters of a 4d or 5d ion's spin.", "Coordinates of k are in the reciprocal axes of the conventional cell.", "The remaining notes are on the crystal's structure and ground state.", "r²SCAN can choose the wrong magnetic order, or give one to a crystal that really has none."], "caution": "Some of these results are doubtful; see the notes after them.", "structure": {"cell": {"a": 5.381, "b": 9.318, "c": 5.692, "beta": 108.34}, "sites": [["Na", "2a", 0, 0, 0], ["Na", "4g", 0, 0.3357, 0], ["Sc", "4h", 0, 0.1668, 0.5], ["Ru", "2d", 0, 0.5, 0.5], ["O", "4i", 0.2366, 0, 0.7088], ["O", "8j", 0.2361, 0.3336, 0.7093]], "relaxed_in": "r²SCAN", "starting_structure": "a calculated one from the Alexandria database"}, "values": {"band_gap_eV": 2.12, "gap_type": "indirect", "valence_top_at": "zone-boundary point k = (0, 1, 0)", "conduction_bottom_at": "near k = (0.57, 0, −0.43)", "least_direct_gap_eV": 2.17, "least_direct_gap_at": "zone-boundary point k = (0, 1, 0)", "sizes_of_the_largest_moments_within_atomic_spheres_μB": {"Ru": 0.68}}, "ground_state": {"method": "r²SCAN", "program": "dft", "energy_above_hull_meV_per_atom": 33, "band_gap_eV": 0.55, "magnetic_order": "ferromagnetic", "kind_of_order_is_decided_in_this_method": false}, "notes_on_the_results": {"notes": ["Both edges belong to the minority spin.", "HSE06 can hold up moments and open a false gap in a compound of a 4d or 5d metal that is really a metal, as many ruthenates and molybdates are.", "The remaining notes are on the crystal's structure and ground state.", "The magnetic order is undecided, since the lowest states are too close to rank with confidence.", "The gap depends on the order: in r²SCAN and on the same k-points, another state, with opposed spins and no net moment, has a gap that is 0.10 eV wider.", "The ground state leaves out spin–orbit coupling, which is strong on Ru, and can change or remove the moments, and with them the order and any gap."]}, "run_times": {"this_property": ["HSE06 single point with band energies (12 atoms, 63 k-points, bands at 7 k-points, spin-polarised): 66 s on 16 vCPUs (Intel Xeon)."]}}